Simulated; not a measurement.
{"formula": "Ba4SnS5", "space_group": "I4", "property": "barrier to an ion's migration", "of": {"ion": "Ba", "charge": 2, "mechanism": "vacancy", "path": "the easiest"}, "method": {"name": "r²SCAN+rVV10 in a supercell, on paths from nudged elastic bands in the learned potential PET-MAD", "program": "The DFT code, with UPET 0.3.1 and ASE 3.30 for the paths", "known_error": "For doubly charged ions in crystals without moments we have compared only four barriers with measurements, which plain r²SCAN missed by 0.1 to 0.3 eV, three of them too low."}, "notes": ["The barrier is the least energy, above the lowest form of one isolated vacancy, at which the hops that were found join into an endless path. The energy to make the vacancy, its binding to other defects, and zero-point motion are left out.", "The supercell has 80 atoms and repeats every 14.0 Å, with the crystal's lattice held. The vacancy is made by removing Ba²⁺, against a uniform background charge, so no polaron goes with it.", "The potential's own figures and the size corrections come from structures that the learned potential PET-MAD relaxed and DFT didn't. The potential was trained on r²SCAN, and has no notion of charge.", "Each energy has its own size correction, for the strain between the defect and its periodic copies, which the potential finds in a cell of 320 atoms. By a sum over point charges, the charge's interaction with its copies makes the barrier too high by about 0.4 eV divided by the static permittivity, which wasn't calculated.", "The search follows a limited number of forms and hops, and can miss a lower path.", "Fixed settings of the search for hops, unless a run says otherwise: BFGS relaxes the defect's forms to 0.015 eV/Å or for 150 steps, whichever comes first. Each hop is first relaxed halfway along, in up to 5 of the roomiest ways past the atoms in between. Only hops that may bear on a barrier, and a few more, get a band, by one of those ways. Another way gets one only if its middle lies below that band's top, so a lower way can be missed. A band starts with 5 to 9 images between its ends, and has springs of 1 eV/Å² and the improved tangent. FIRE moves it to 0.3 eV/Å or for 25 steps, and then, with its top image climbing and looser limits for the others, to 0.04 eV/Å or for 80 steps. A band that passes a resting place is split there. A top image that hasn't settled is then moved on its own, by BFGS. A hop is given up if its ends relax to other places, if over 0.12 eV/Å is left on its top image, or if an atom jumps over 2.2 Å between images. In a larger cell BFGS relaxes each form and saddle to 0.01 eV/Å or for 110 steps, with a saddle kept from moving along its unstable mode, or along its band if none is found. It counts as lost there if its fastest atom's distance to one of its 4 nearest neighbours changes by over 0.3 Å. Any band still running 120 minutes into the search is stopped, and so is any relaxation at 180 minutes.", "Fixed settings of the denser bands in PET-MAD: up to 12 hops that still have no saddle, and may decide the easiest path or the barrier that was asked for, get such bands from two starts, and keep the lower. Those have 7 to 35 images between their ends, whatever number the run has set, and springs of 5 eV/Å². FIRE moves them whole for up to 250 steps, and only then do their top images climb, by BFGS. They are given up 220 minutes into the search, and in this potential the search's other two limits on time are 180 minutes longer than usual.", "Fixed settings of DFT's correction of a hop: it takes up to 10 quasi-Newton steps, which start from the potential's force constants and move no atom over 0.2 Å. They end once the next is predicted to change the energy by under 0.02 eV, or 0.06 after the last that is allowed, and that change is added. A saddle whose first forces reach 0.15 eV/Å (rms) is also tested by a step off it, if any step is left.", "The values leave out spin–orbit coupling.", "The remaining notes are on the crystal's structure and ground state.", "The gap in r²SCAN+rVV10 is typically 20 to 30% too narrow, by our tests."], "caution": "Some of these results are doubtful; see the notes after them.", "structure": {"cell": {"a": 9.921, "c": 6.36}, "sites": [["Ba", "8c", 0.1002, 0.2979, 0], ["Sn", "2a", 0, 0, 0.4881], ["S", "2a", 0, 0, 0.0888], ["S", "8c", 0.0968, 0.2942, 0.499]], "relaxed_in": "r²SCAN+rVV10", "starting_structure": "a calculated one from the Alexandria database"}, "values": {"barrier_eV": 1.28, "path_crosses_the_crystal": "in all three directions", "hops_calculated_in_DFT": [{"between": "two Ba sites", "length_Å": 4.45, "saddle_above_the_lowest_form_eV": 1.28}, {"between": "two Ba sites", "length_Å": 4.49, "saddle_above_the_lowest_form_eV": 1.38}], "neighbours_of_the_moving_ion": {"at_the_limiting_saddle": "4 S at 2.88 to 3.30 Å and 2 Sn at 3.59 to 4.16 Å", "nearest_other_atom_there": "Ba at 3.69 Å", "nearest_S_there_had_they_not_moved": "2.31 to 3.60 Å", "nearest_S_when_it_is_on_its_lattice_site": "6 at 3.14 to 3.21 Å"}, "size_correction_in_the_barrier_eV": -0.01, "by_the_learned_potential_alone": {"barrier_eV": 1.25, "energies_along_the_limiting_hop_without_size_correction_eV": [0.03, 0.19, 0.44, 0.84, 1.15, 1.25, 1.15, 0.86, 0.48, 0.19, 0.01], "limiting_hop_bows_by_Å": 0.5}}, "ground_state": {"method": "r²SCAN+rVV10", "program": "dft", "energy_above_hull_meV_per_atom": 41, "magnetic_order": "none"}, "notes_on_the_results": {"notes": ["In PET-MAD the perfect supercell is slightly unstable: relaxed from small random shifts, its atoms end up to 0.22 Å from their sites, and its energy falls by 0.5 meV per atom, or 0.04 eV in all. The hops are those of the distorted supercell, with one of each kind standing for the rest, though sites that should be alike differ by 0.03 eV.", "The path that was followed crosses the crystal along c. With other hops, which only the potential followed here and puts no higher than the limiting one, a path crosses the crystal in all three directions.", "On the potential's vacancy and saddle, r²SCAN+rVV10 found forces of 0.11 eV/Å (rms). Relaxing them in r²SCAN+rVV10 moved atoms by up to 0.13 Å. That took 1 step for the vacancy and 1 step for the saddle.", "Of 8 candidate hops, the potential has a finished band for 5. With no correction for the cell's size, it has the limiting hop's top at 1.25 eV. The lowest hops that this calculation left to the potential are one of 4.41 Å along ⟨210⟩, with its top at 1.19 eV; one of 4.49 Å, at 1.54 eV; one of 4.48 Å along ⟨210⟩, at 1.82 eV. Those with no finished band include one of 6.28 Å in the ab plane, whose roughly relaxed middle lies at 4.36 eV.", "Joining hops into one network in all three directions takes 1.27 eV, by a calculation that rests partly on structures which only the potential relaxed. The barrier in three directions comes out the lower only by the two calculations' errors.", "In the supercell the potential has 1.25 eV for the saddle that limits its own easiest path, and on the same structures, with no atom moved, a second potential, PET-OMat, has 1.26 eV."]}, "run_times": {"this_property": ["The learned potential PET-MAD, relaxations and nudged elastic bands for a vacancy's hops, then single points of the smaller cell in PET-OMat (79 atoms, at least 5 paths, minima and saddles relaxed again with 319 atoms): 6.2 min on 16 vCPUs (AMD EPYC).", "The learned potential PET-MAD, finite-difference Hessian to precondition DFT's steps, 3 runs (79 atoms): 59 to 80 s each on 4 vCPUs (AMD EPYC), summing to 3.6 min.", "r²SCAN+rVV10 single point, 6 runs (79 atoms, 1 k-point, charged cell): 13 to 21 s each on 16 vCPUs (AMD EPYC), summing to 90 s.", "Together these used 2.3 vCPU-hours."]}}